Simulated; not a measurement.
{"property": "adsorption energy", "adsorbate": "BCl3", "adsorbate_name": "boron trichloride", "adsorbate_formula": "BCl3", "surface": "bare rutile SnO₂(110)", "series": ["Adsorption of chlorinating gases on bare rutile SnO₂(110), changing the gas", "Adsorption of BCl3 on bare oxides, changing the oxide", "Adsorption of BCl3 on the bare (110) faces of rutile oxides, changing the metal", "Adsorption of BCl3 on rutile SnO₂(110), changing how the surface is ended"], "definition": "The energy of the slab with one adsorbate, less those of the relaxed clean slab and the free adsorbate, so that a negative one means binding. It has no zero-point, thermal or spin–orbit term.", "method": "Plane-wave PAW DFT, with a dipole correction and Gaussian smearing of 0.01 eV, extrapolated to none. r²SCAN+rVV10 relaxed the slabs at a cutoff of 570 eV with the Γ point. rev-vdW-DF2, RPBE-D3, HSE06-D3 and ωB97M-V are self-consistent single points on those structures, at 510 eV (570 for ωB97M-V). D3 is the dftd3 library's, with zero damping for RPBE and Becke–Johnson damping for HSE06. The free adsorbate is in a box, at Γ. The DFT code's cutoffs are the middle of a smooth edge, and its single points have its search for lower electronic states. The slab's runs have no spin, and that with the adsorbate was tested for a magnetic state.", "slab": "The slab was cut from the bulk crystal, with 4 trilayers, of which the lowest 2 are held. Its back is bare and relaxed. Its cell has 96 O and 48 Sn, and one adsorbate on one side, which is 0.78 per nm².", "search": "The learned potential PET-MAD with D3 and another learned potential proposed poses from 208 starts and 48 further moves. DFT took a few steps in 14 trials, and went on to relax 5. The search was for the whole molecule, and didn't look for its reactions, whose products may lie much lower. Starts were put in contact, so a barrier may lie between the gas and a structure here.", "known_errors": "Against 25 measured energies of small molecules on bare MgO, TiO₂ and ZnO, r²SCAN+rVV10 passed our check. It missed them by 0.12 eV on average (20% of their mean), always binding too strongly, and changes between like cases by 0.08 eV (23%). The other methods' errors in the energies were 9% in rev-vdW-DF2, 17% in RPBE-D3, 24% in HSE06-D3 and 19% in ωB97M-V. None of those adsorbates had B or Cl, so this case counts as unchecked. In 76 adsorptions of molecules on silicon and, less often, its oxide and nitride, mostly weak ones, the mean differences from our values corrected to CCSD(T) were 8% (0.05 eV) for r²SCAN+rVV10, 10% for rev-vdW-DF2, 12% for ωB97M-V, 15% for RPBE-D3 and 17% for HSE06-D3. In 70 random cases, two searches that were at least as thorough as this one differed by over 0.05 eV in five (by up to 1.2 eV, or about 50%), and in a sixth only one of them found a minimum with the molecule whole. So a lower structure is missed in a few per cent or more. In 25 cases, 1.3 to 2 times the area moved the energy by 0.02 eV on average (1%), and 0.19 at most. In 27 cases on nine crystalline faces, a slab half as thick again moved it by 0.01 eV on average (1%) and 0.08 at most, but on rutile TiO₂(110) the thickness moved it by up to 0.3 eV (12%).", "notes": ["Binding on this face changes with the number of layers. On the bare slab, split water is bound about 0.1 eV (6%) more weakly than with five or six."], "adsorption_energy_eV": {"r²SCAN+rVV10": -1.1, "rev-vdW-DF2": -0.79, "RPBE-D3": -0.49, "HSE06-D3": -1.19, "ωB97M-V": -1.2}, "agreement": "The 5 functionals agree on the sign. They span 0.71 eV, or 65% of r²SCAN+rVV10's value.", "lower_product_from_another_start": {"about": "So in r²SCAN+rVV10 the whole adsorbate is at best metastable. The barrier to this wasn't calculated and may be high, and other products may lie lower.", "binding": "It is split into BCl2 (bonded to the surface's O and Sn) and Cl (bonded to the surface's Sn). Within the adsorbate 1 B–Cl bond opened. Within the slab 2 Sn–O bonds opened and 1 Sn–O bond formed.", "energy_from_the_same_zero_eV": {"r²SCAN+rVV10": -3.21, "rev-vdW-DF2": -2.71, "RPBE-D3": -2.51, "HSE06-D3": -3.3, "ωB97M-V": -3.35}}, "log10_of_the_desorption_rate_per_s": {"about": "Only an estimate, which takes the binding energy for the barrier. Its prefactor of 1e16 per second is assumed, and could be off by two or three powers of ten. Each 0.1 eV of error in the energy is about another, and r²SCAN+rVV10 mostly binds too strongly, so the true rate is probably higher, and may lie outside the range. A reaction may come first.", "150 °C": {"r²SCAN+rVV10": 3, "range_over_the_functionals": [2, 10]}, "300 °C": {"r²SCAN+rVV10": 6, "range_over_the_functionals": [5, 12]}}, "in_r²SCAN+rVV10": {"geometry": {"about": "A bond here is a distance within 0.4 Å of the sum of two covalent radii, or 0.3 Å with H.", "binding": "Its B is bonded to 1 O of the surface; 2 of its Cl are each bonded to 1 Sn of the surface.", "bonds_to_the_surface": {"adsorbate B (which had bonds to 3 Cl) to surface O (which had bonds to 3 Sn)": {"ang": [1.5], "bond_index_ICOBI": [0.82]}, "adsorbate Cl (which had bonds to 1 B) to surface Sn (which had bonds to 5 O)": {"ang": [2.53, 2.53], "bond_index_ICOBI": [0.42, 0.42]}}, "height_of_its_lowest_B_over_the_outermost_O_ang": 0.83, "its_most_changed_bonds_free_and_adsorbed_ang": {"B–Cl": [[1.739, 1.938], [1.739, 1.937], [1.739, 1.764]]}, "angles_free_and_adsorbed_deg": {"at its bonded B": [[120.0, 120.0, 120.0], [105.9, 108.5, 108.5]]}, "largest_move_in_the_slab_but_for_H_ang": {"O": 0.62}, "shortest_distance_to_its_periodic_images_ang": 9.19}, "parts_of_the_energy_eV": {"straining_the_slab": 1.05, "straining_the_adsorbate": 2.08, "joining_the_two_in_those_shapes": -4.23}, "rVV10's_term_within_the_whole_eV": -0.48, "bader_charges_e": {"net_on_the_adsorbate's_atoms": 0.25, "at_its_closest_bonds_before_and_after": {"adsorbate B (which had bonds to 3 Cl)": [2.12, 2.14], "surface O (which had bonds to 3 Sn)": [-1.27, -1.46], "adsorbate Cl (which had bonds to 1 B)": [-0.71, -0.6], "surface Sn (which had bonds to 5 O)": [2.53, 2.52]}}, "dipole_of_the_free_adsorbate_debye": 0.0, "shift_of_the_vacuum_level_on_adsorption_eV": -0.07, "vibrations": {"about": "Harmonic and unscaled. The slab is fixed but for atoms bonded to the adsorbate (unless 6.5 or more times as heavy as their partner), so some modes are partly the slab's. The zero-point change is with all of it fixed. The adsorbed list has only modes with over 12% of their kinetic energy on the adsorbate. Modes against the surface are rough, and those under 100 cm⁻¹ aren't listed.", "free_per_cm": [956, 953, 471, 455, 254, 254], "adsorbed_per_cm": [890, 708, 605, 519, 482, 406, 321, 264, 261, 250, 244, 206, 180, 179, 169, 148, 101, 101], "change_of_zero_point_energy_on_adsorption_eV": 0.04}, "other_relaxed_structures": [{"binding": "Its Cl is near enough to the surface's Sn for a long or partial bond.", "closest_bonds": ["adsorbate Cl (which had bonds to 1 B) to surface Sn (which had bonds to 5 O), 2.89 Å"], "energy_from_the_same_zero_eV": -0.91}], "structure": {"about": "In Å, from the slab's nearest atom, with z along the outward normal.", "cell_ang": [[11.709, 0.0, 0.0], [4.018, 10.997, 0.0], [0.0, 0.0, 34.0]], "adsorbate": ["B -0.16 0.24 1.48", "Cl 0.45 2.05 1.74", "Cl 0.55 -0.78 2.73", "Cl -2.08 0.28 1.74"], "nearest_atoms_of_the_slab": ["O 0.00 0.00 0.00", "Sn 0.62 2.02 -0.79", "Sn -2.11 0.11 -0.79", "O -0.03 -2.79 0.64", "O 2.63 -0.94 0.64", "Sn 1.27 -1.82 -0.49", "O -1.40 2.01 -0.88", "O -4.13 0.16 -0.75", "O 1.27 3.94 -0.75", "O -1.25 4.57 0.63", "O -3.86 2.74 0.63", "O 2.66 1.83 -0.61", "O -2.63 -1.87 -0.61"]}}, "orbital_levels_from_the_vacuum_eV": {"about": "A thin slab's edges differ from a thick crystal's, and may be those of either face. An empty level within 1.2 eV of the vacuum is left out.", "r²SCAN+rVV10": {"clean_slab_over_the_whole_zone": {"highest_filled": -7.83, "lowest_empty": -6.4}, "free_adsorbate": {"highest_filled": -8.0, "lowest_empty": -2.4}, "with_the_adsorbate_on_the_mesh": {"highest_filled": -7.67, "lowest_empty": -6.27, "shares_of_those_on_the_adsorbate": [0.25, 0.01]}}, "HSE06": {"clean_slab_over_the_whole_zone": {"highest_filled": -8.64, "lowest_empty": -6.22}, "free_adsorbate": {"highest_filled": -8.71, "lowest_empty": -2.19}, "with_the_adsorbate_on_the_mesh": {"highest_filled": -8.38, "lowest_empty": -6.11, "shares_of_those_on_the_adsorbate": [0.35, 0.01]}}}, "runs_below": "They are those on the slab with its adsorbate, and any that ran out of memory. The references' had like inputs, and are left out with their warnings. The first steps were stopped after six on purpose, which the DFT code can call a failure.", "run_times": ["relaxations with a learned potential, and not DFT (148 atoms): 15 s on one shared H100.", "search for poses with the learned potential PET-MAD-S 1.6.0 and D3 (148 atoms): 956 s on 16 vCPUs (Intel Xeon).", "r²SCAN+rVV10 first steps from several poses in the DFT code, 4 runs (148 atoms): 443 to 588 s each on 8 vCPUs (AMD EPYC).", "r²SCAN+rVV10 relaxation, 2 runs (148 atoms): 103 to 173 s each on 8 vCPUs (AMD EPYC).", "r²SCAN+rVV10 forces at displaced structures, for vibrations, in the DFT code (148 atoms): 2,408 s on 8 vCPUs (AMD EPYC).", "run in the DFT code that needed more memory, 3 runs: 154 to 173 s each on 8 vCPUs (AMD EPYC).", "r²SCAN+rVV10 single point, 3 runs (148 atoms): 102 to 195 s each on 16 vCPUs (AMD EPYC).", "rev-vdW-DF2 and RPBE single points, 2 runs (148 atoms): 82 to 90 s each on 8 vCPUs (AMD EPYC).", "HSE06 single point, 2 runs (148 atoms): 20 s each on one H200.", "ωB97M-V single point, 2 runs (148 atoms): 27 to 29 s each on one H200."]}